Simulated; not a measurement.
{"formula": "La3NiPt2Zn3", "space_group": "P-62m", "property": "relaxed structure and formation energy", "method": {"name": "r²SCAN", "program": "our DFT code", "known_error": "On alloys and other crystals with few anions or none in our tests, it missed measured formation enthalpies by 0.05 eV per atom and volumes by 1.5% on average. Its competing phases and elements may have used any of our builds. Put on one zero, their energies agreed within 0.13 meV per atom in nine of ten, but about one magnetic run in fifty ended in another state."}, "notes": ["A learned potential took the relaxation's first steps, and DFT finished it. No distortion of lower symmetry was looked for, except any that an order of spins or orbitals brings, so the crystal may be unstable against one.", "The values with spin–orbit coupling rest on a further run, with no atom moved. All the others leave it out. In our tests on six compounds, our DFT code and VASP differed by 0.01 eV per atom on average in the coupling's effect on the formation energy.", "The hull is built from a list of measured and predicted phases of these elements, in the same method. Most of those were relaxed by a learned potential and then loosely by DFT, which in a few left the potential's cell as it was.", "In our tests the cohesive energies of 22 transition metals missed by 0.4 eV per atom on average, and a compound carries its elements' errors in proportion.", "The states at the Fermi level are averaged over about 0.1 eV.", "Our list of phases has no other structure of this formula, so none was compared."], "structure": {"cell": {"a": 7.411, "c": 4.011}, "sites": [["La", "3f", 0.4094, 0, 0], ["Ni", "1a", 0, 0, 0], ["Pt", "2d", "1/3", "2/3", 0.5], ["Zn", "3g", 0.7829, 0, 0.5]], "relaxed_in": "r²SCAN", "before_relaxation": {"source": "a calculated one from the Open Quantum Materials Database", "space_group": "P-62m", "cell": {"a": 7.438, "c": 4.017}, "sites": [["La", "3f", 0.4077, 0, 0], ["Ni", "1a", 0, 0, 0], ["Pt", "2d", "1/3", "2/3", 0.5], ["Zn", "3g", 0.7765, 0, 0.5]]}}, "values": {"formation_energy_eV_per_atom": -0.771, "energy_above_hull_meV_per_atom": 16, "cohesive_energy_eV_per_atom": 4.35, "band_gap_eV": 0.0, "states_at_fermi_level_per_eV_per_atom": 0.71, "unenhanced_sommerfeld_coefficient_mJ_per_K2_per_mol_of_atoms": 1.68, "density_g_per_cm3": 9.24, "volume_Å3_per_atom": 21.2, "magnetic_order": "none", "formation_energy_with_spin_orbit_eV_per_atom": -0.754, "band_gap_with_spin_orbit_eV": 0.0, "states_at_fermi_level_with_spin_orbit_per_eV_per_atom": 0.69, "dimensions_of_bonding": 3, "is_polar": false, "nearest_neighbours_Å": {"Ni–Zn": 2.57, "Pt–Zn": 3.0, "La–Pt": 3.01}, "neighbours": {"La": "4 Pt at 3.01 Å, 1 Ni at 3.03 Å, 6 Zn (4 at 3.31 and 2 at 3.42 Å) and 4 La at 3.88 Å", "Ni": "6 Zn at 2.57 Å and 3 La at 3.03 Å", "Pt": "3 Zn at 3.00 Å and 6 La at 3.01 Å", "Zn": "2 Ni at 2.57 Å, 2 Zn at 2.79 Å, 2 Pt at 3.00 Å and 6 La (4 at 3.31 and 2 at 3.42 Å)"}, "lowest_mixture_of_other_formulas": [{"formula": "LaNiZn2", "space_group": "Cmcm", "share_of_atoms": 0.444, "formation_energy_eV_per_atom": -0.406, "structure_is_by_analogy": true}, {"formula": "LaPtZn", "space_group": "Pnma", "share_of_atoms": 0.333, "formation_energy_eV_per_atom": -0.972, "structure_is_by_analogy": true}, {"formula": "LaPt", "space_group": "Cmcm", "share_of_atoms": 0.222, "formation_energy_eV_per_atom": -1.273, "structure_is_from": "the Materials Project"}], "energy_above_that_mixture_meV_per_atom": 16}, "notes_on_the_results": {"notes": ["The formation energy is relative to double hcp La, ferromagnetic fcc Ni, fcc Pt and hcp Zn.", "No lower state came from starting with parallel spins."]}, "run_times": {"relaxation_and_ground_state": ["The learned potential PET-OMat, first guess at the structure, which DFT may not use (9 atoms): 11 s on 4 vCPUs (Intel Xeon).", "Our DFT code, r²SCAN single point, 5 runs (9 atoms): from 11 s (225 k-points, light settings) to 28 s (588 k-points) on 4 vCPUs (AMD EPYC), summing to 99 s.", "Our DFT code, r²SCAN relaxation (9 atoms, 250 k-points, 6 steps): 28 s on 4 vCPUs (AMD EPYC).", "Our DFT code, r²SCAN single point with band energies (9 atoms, 270 k-points, bands at 120 k-points): 14 s on 16 vCPUs (AMD EPYC).", "Our DFT code, r²SCAN single point with density of states (9 atoms, 112 k-points, 896-point k-mesh for the density of states): 21 s on 4 vCPUs (AMD EPYC).", "Our DFT code, r²SCAN+SOC single point with density of states (9 atoms, 112 k-points, 896-point k-mesh for the density of states): 29 s on 16 vCPUs (AMD EPYC).", "Together these used 22 vCPU-minutes."]}}